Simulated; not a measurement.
{"material": "amorphous SiO₂/largely crystalline HfO₂ with an oxide layer of 75% Sc and 25% V", "family": "dipole layers between amorphous silica and largely crystalline hafnia", "design": {"dopant": "V", "codopant": "Sc", "share": 75}, "added_cations_1e14_per_cm2": {"Sc": 5.44, "V": 1.81}, "method": "Learned potentials made this structure. NEP89 quenched the two films, and PET-MAD relaxed them, and then, with every mass set to 25 u, melted the middle of the stack at 5000 K, held it at 3200 K for 4.5 ps, cooled it to 1400 K in 9 ps and then to 100 K, and relaxed it. r²SCAN at 500 eV (PAW, Γ point, dipole correction) then relaxed it for up to 12 steps, towards 0.12 eV/Å. Atoms tagged 0 stayed where the potentials put them, and those tagged 2 moved as one body. The undoped stacks' and crystalline oxides' values were calculated beforehand in the DFT code, with the same PAW files. A threshold shift is the vacuum step of a blank, which is the same stack with a layer of HfO₂, less this stack's.", "check_against_measurements": "This method missed its check: for six elements, differences between mean shifts were 0.32 V off, where 0.25 was allowed and predicting no change gives 0.44. That supports a large change's direction, and not its size. The other quantities are unchecked. Measured with Sc alone, in other stacks: −0.05 V for a whole film of its oxide, with fixed charge taken out (Adachi et al., ECS Transactions 11(4), 157, 2007). No measured shift was compared for V.", "limits": "There is no silicon channel, gate metal or fixed charge, and the layer was put at the interface by hand. The potentials have no explicit long-range electrostatics. PET-MAD's energies favour large dipoles more than r²SCAN's do, so it probably exaggerates differences between layers. The slab's free faces can set its gap. The melt's height is fixed by an assumed volume for each oxide, which the added thickness mostly repeats.", "note": "This is one small glass. Its step scatters from glass to glass by 0.6 to 1.2 V, depending on the layer, so only the mean of many is a prediction. A state's shares are as the DFT code divides it among the atoms, and another division would give other shares.", "zero_of_the_shifts": "The blank only adds HfO₂ to HfO₂, which should shift nothing, yet its vacuum step lies 0.26 ± 0.05 V from that of the stack with no layer, for an unknown cause. So the zero of these shifts is unsure by about that much, and those from the blank were mostly more negative than the measured ones. This layer's mean shift is negative from the blank and positive from the stack with no layer, so the calculation doesn't show which way it moves a threshold.", "threshold_shift_of_all_cells_V": {"mean": -0.195, "standard_error": 0.083, "cells": 126, "mean_from_the_stack_with_no_layer": 0.074}, "r2SCAN": {"vacuum_step_hafnia_less_silica_eV": -1.087, "slab_gap_eV": 2.528, "highest_filled_state_shares": {"O": 0.95, "Si": 0.0, "Hf": 0.05, "V": 0.0, "Sc": 0.0}, "lowest_empty_state_shares": {"O": 0.25, "Si": 0.01, "Hf": 0.01, "V": 0.71, "Sc": 0.02}, "threshold_shift_V": -0.704, "largest_force_left_eV_per_angstrom": 0.025, "dopants": {"Sc": {"effective_coordination_number": 5.21, "oxygen_bond_angstrom": 2.082, "share_of_its_oxygens_on_Si": 0.31, "share_of_its_oxygens_on_Hf": 0.54}, "V": {"effective_coordination_number": 3.72, "oxygen_bond_angstrom": 1.715, "share_of_its_oxygens_on_Si": 0.25, "share_of_its_oxygens_on_Hf": 0.25}}, "Si_O_Si_bridges": 39, "oxygens_on_one_Si": 17, "O_O_bonds": 0}, "structure_from_the_learned_potentials": {"cell_angstrom": [10.5, 10.5, 29.0], "elements": "O O Si O Si O Si O O O O Si O Si O O Si O O O O O O Si O O O O Si O O O Si Si Si O O Si O O Si O Si O O Si Si O O Si O Si Si O Si Si O O O O O O O O O O O Si O O Si Si Hf O O Hf O Hf Hf O O O O O O Hf O Hf O O O O O Hf Hf O Hf Hf O O Hf Hf O O Hf Hf Hf O O Hf O Hf O O O O O O Hf Hf O O O Hf O Hf O O O O O O O O O O O O Hf O O O Hf Hf O O V Sc O O V O O Sc O O Sc O O O Sc O Sc Sc O O", "tags": "1110001100010010101011111100111101111010010011000101000010111001101101012222221122122222112122221221112112112121112222121212112111211111211211211111111111111111111111", "positions_angstrom": [[7.362, 2.958, 10.378], [3.6, 8.459, 11.535], [1.594, 5.793, 10.574], [10.055, 2.446, 8.973], [4.059, 4.326, 6.023], [10.076, 6.903, 7.815], [4.668, 9.373, 10.789], [7.678, 1.609, 12.628], [9.13, 8.247, 5.936], [6.52, 6.773, 7.778], [8.006, 0.011, 5.868], [9.416, 9.005, 15.533], [5.602, 4.932, 5.957], [1.937, 6.441, 5.715], [1.257, 7.16, 9.748], [5.473, 0.71, 6.605], [7.469, 7.785, 13.734], [7.048, 4.171, 8.01], [7.866, 5.436, 10.399], [9.766, 10.467, 7.721], [8.762, 0.671, 10.279], [5.52, 8.348, 9.814], [3.847, 0.118, 10.059], [3.195, 1.463, 9.489], [5.419, 4.876, 9.701], [9.888, 5.924, 15.32], [3.003, 5.303, 5.177], [2.064, 6.485, 7.34], [8.263, 1.915, 11.202], [9.411, 4.672, 13.115], [0.642, 4.454, 10.305], [7.324, 7.454, 12.16], [3.913, 1.186, 6.449], [8.317, 6.895, 10.979], [6.945, 4.352, 9.636], [5.634, 10.211, 11.814], [9.774, 6.946, 11.591], [9.46, 9.825, 6.231], [6.978, 9.258, 14.126], [7.665, 1.368, 8.063], [1.809, 9.397, 5.972], [8.138, 7.861, 9.69], [6.841, 5.403, 6.954], [6.835, 9.361, 7.981], [7.052, 6.47, 14.545], [0.475, 2.863, 10.241], [6.793, 7.977, 8.837], [0.389, 10.054, 5.447], [3.007, 0.001, 5.74], [4.495, 9.547, 15.457], [3.948, 2.685, 5.731], [3.982, 4.38, 9.12], [1.074, 7.456, 8.176], [0.328, 6.162, 5.41], [9.141, 1.09, 8.737], [9.542, 6.713, 6.288], [9.364, 1.477, 17.282], [3.537, 4.511, 7.504], [4.019, 2.842, 9.655], [2.987, 9.493, 16.203], [2.994, 5.283, 9.986], [3.166, 1.264, 7.895], [1.465, 8.93, 7.535], [9.635, 2.599, 14.576], [5.437, 9.47, 16.745], [2.218, 7.992, 5.21], [1.856, 9.517, 13.815], [10.196, 3.264, 13.182], [8.254, 5.712, 6.175], [1.736, 1.856, 10.202], [6.946, 0.243, 7.111], [9.115, 1.431, 15.623], [9.836, 8.809, 23.386], [2.832, 2.312, 21.817], [8.081, 4.716, 23.812], [8.084, 0.902, 22.297], [9.83, 2.314, 21.814], [4.583, 0.902, 22.3], [6.283, 0.425, 13.489], [9.891, 6.445, 17.935], [2.832, 7.56, 21.8], [1.084, 9.954, 23.818], [9.292, 9.421, 19.345], [8.087, 9.958, 23.818], [9.834, 5.032, 21.998], [6.334, 8.811, 23.39], [6.332, 10.286, 22.008], [1.085, 6.147, 22.28], [4.173, 5.774, 13.406], [8.074, 6.63, 20.04], [4.58, 9.957, 23.823], [9.26, 4.019, 19.403], [9.839, 7.56, 21.798], [2.834, 3.565, 23.398], [6.333, 3.568, 23.394], [8.081, 2.272, 23.77], [2.792, 2.164, 19.637], [9.832, 3.566, 23.396], [9.835, 10.286, 22.002], [7.49, 1.401, 15.474], [4.721, 10.317, 18.394], [8.207, 5.285, 18.367], [4.585, 2.27, 23.774], [1.629, 4.437, 15.931], [6.139, 7.595, 19.696], [1.084, 0.901, 22.296], [10.025, 2.255, 19.356], [1.05, 6.286, 20.26], [1.084, 7.511, 23.756], [10.106, 7.652, 19.609], [1.084, 4.71, 23.814], [0.989, 6.238, 16.471], [3.771, 3.613, 14.645], [4.6, 1.024, 20.177], [6.334, 5.033, 21.992], [8.086, 7.518, 23.752], [6.329, 2.313, 21.813], [2.835, 5.03, 22.0], [2.686, 7.299, 19.596], [8.084, 6.151, 22.278], [4.194, 3.614, 19.596], [4.585, 4.714, 23.814], [6.324, 6.382, 18.125], [2.833, 8.808, 23.388], [1.046, 1.208, 20.224], [8.045, 10.384, 18.27], [1.079, 2.267, 23.771], [4.6, 6.234, 20.106], [1.298, 8.455, 18.903], [8.188, 1.372, 19.878], [6.336, 7.563, 21.8], [1.694, 6.073, 12.178], [1.39, 2.945, 18.366], [4.741, 0.513, 14.742], [9.104, 8.105, 14.16], [2.811, 6.09, 17.957], [4.587, 7.517, 23.752], [6.293, 1.284, 18.009], [4.643, 5.072, 18.203], [2.834, 10.285, 22.004], [9.858, 2.548, 11.601], [4.23, 8.634, 19.336], [4.584, 6.149, 22.279], [6.469, 2.847, 16.662], [4.752, 5.687, 16.088], [1.262, 3.326, 13.075], [4.957, 4.875, 14.668], [2.536, 2.696, 16.576], [6.558, 3.909, 18.538], [1.737, 6.705, 14.589], [1.554, 9.986, 15.356], [8.111, 4.131, 16.651], [6.562, 9.469, 19.202], [3.156, 7.664, 13.208], [0.417, 8.586, 16.041], [4.549, 3.327, 17.006], [6.11, 2.422, 19.79], [6.401, 3.804, 14.715], [1.616, 1.176, 15.565], [4.495, 8.372, 14.397], [10.456, 6.568, 13.385], [3.266, 1.135, 17.958], [8.234, 4.888, 14.821], [2.312, 4.752, 13.929], [9.771, 0.042, 15.012], [8.351, 9.12, 16.691]]}, "structure_after_r2SCAN": {"cell_angstrom": [10.5, 10.5, 29.0], "elements": "O O Si O Si O Si O O O O Si O Si O O Si O O O O O O Si O O O O Si O O O Si Si Si O O Si O O Si O Si O O Si Si O O Si O Si Si O Si Si O O O O O O O O O O O Si O O Si Si Hf O O Hf O Hf Hf O O O O O O Hf O Hf O O O O O Hf Hf O Hf Hf O O Hf Hf O O Hf Hf Hf O O Hf O Hf O O O O O O Hf Hf O O O Hf O Hf O O O O O O O O O O O O Hf O O O Hf Hf O O V Sc O O V O O Sc O O Sc O O O Sc O Sc Sc O O", "tags": "1110001100010010101011111100111101111010010011000101000010111001101101012222221122122222112122221221112112112121112222121212112111211111211211211111111111111111111111", "positions_angstrom": [[7.366, 2.901, 10.381], [3.594, 8.387, 11.495], [1.599, 5.752, 10.539], [10.055, 2.446, 8.973], [4.059, 4.326, 6.023], [10.076, 6.903, 7.815], [4.669, 9.326, 10.793], [7.712, 1.502, 12.612], [9.13, 8.247, 5.936], [6.52, 6.773, 7.778], [8.006, 0.011, 5.868], [9.513, 8.734, 15.467], [5.602, 4.932, 5.957], [1.937, 6.441, 5.715], [1.25, 7.135, 9.743], [5.473, 0.71, 6.605], [7.52, 7.579, 13.698], [7.048, 4.171, 8.01], [7.913, 5.358, 10.36], [9.766, 10.467, 7.721], [8.761, 0.611, 10.25], [5.52, 8.324, 9.803], [3.887, 0.102, 10.066], [3.211, 1.432, 9.491], [5.433, 4.827, 9.726], [10.003, 5.7, 15.285], [3.003, 5.303, 5.177], [2.064, 6.485, 7.34], [8.27, 1.841, 11.189], [9.514, 4.465, 13.104], [0.67, 4.401, 10.282], [7.339, 7.316, 12.12], [3.913, 1.186, 6.449], [8.356, 6.81, 10.945], [6.956, 4.298, 9.633], [5.649, 10.114, 11.838], [9.807, 6.793, 11.577], [9.46, 9.825, 6.231], [7.07, 9.065, 14.093], [7.665, 1.368, 8.063], [1.809, 9.397, 5.972], [8.141, 7.815, 9.688], [6.841, 5.403, 6.954], [6.835, 9.361, 7.981], [7.132, 6.23, 14.47], [0.497, 2.813, 10.236], [6.793, 7.977, 8.837], [0.389, 10.054, 5.447], [3.007, 0.001, 5.74], [4.593, 9.27, 15.401], [3.948, 2.685, 5.731], [3.996, 4.359, 9.118], [1.074, 7.456, 8.176], [0.328, 6.162, 5.41], [9.141, 1.09, 8.737], [9.542, 6.713, 6.288], [9.476, 1.166, 17.208], [3.537, 4.511, 7.504], [4.011, 2.825, 9.662], [3.069, 9.212, 16.108], [3.009, 5.287, 9.946], [3.166, 1.264, 7.895], [1.465, 8.93, 7.535], [9.764, 2.334, 14.523], [5.518, 9.084, 16.687], [2.218, 7.992, 5.21], [1.934, 9.249, 13.744], [10.292, 3.055, 13.151], [8.254, 5.712, 6.175], [1.742, 1.792, 10.181], [6.946, 0.243, 7.111], [9.242, 1.154, 15.556], [9.991, 8.43, 23.318], [2.987, 1.933, 21.749], [8.236, 4.337, 23.744], [8.24, 0.523, 22.229], [9.986, 1.935, 21.746], [4.738, 0.523, 22.232], [6.386, 0.254, 13.511], [10.016, 6.074, 17.884], [2.988, 7.181, 21.733], [1.239, 9.575, 23.75], [9.451, 9.048, 19.247], [8.242, 9.579, 23.75], [9.99, 4.654, 21.93], [6.49, 8.432, 23.322], [6.488, 9.908, 21.94], [1.241, 5.769, 22.212], [4.277, 5.538, 13.346], [8.224, 6.261, 19.985], [4.736, 9.579, 23.755], [9.387, 3.641, 19.35], [9.994, 7.181, 21.73], [2.99, 3.186, 23.331], [6.489, 3.19, 23.326], [8.237, 1.893, 23.702], [2.942, 1.806, 19.567], [9.988, 3.188, 23.328], [9.991, 9.908, 21.934], [7.618, 1.122, 15.384], [4.86, 9.965, 18.335], [8.349, 4.92, 18.327], [4.74, 1.891, 23.706], [1.754, 4.145, 15.852], [6.281, 7.241, 19.636], [1.239, 0.522, 22.228], [10.175, 1.892, 19.313], [1.208, 5.923, 20.193], [1.239, 7.133, 23.688], [10.248, 7.276, 19.545], [1.24, 4.331, 23.746], [1.131, 5.942, 16.425], [3.908, 3.355, 14.545], [4.746, 0.658, 20.111], [6.489, 4.655, 21.924], [8.242, 7.139, 23.684], [6.484, 1.934, 21.746], [2.991, 4.652, 21.932], [2.836, 6.939, 19.526], [8.24, 5.772, 22.21], [4.357, 3.243, 19.523], [4.741, 4.336, 23.746], [6.478, 6.035, 18.069], [2.989, 8.43, 23.32], [1.205, 0.837, 20.156], [8.184, 10.046, 18.225], [1.235, 1.888, 23.703], [4.75, 5.869, 20.034], [1.435, 8.036, 18.761], [8.337, 1.0, 19.819], [6.491, 7.184, 21.732], [1.758, 5.96, 12.147], [1.536, 2.604, 18.314], [4.862, 0.282, 14.789], [9.166, 7.853, 14.104], [2.969, 5.726, 17.898], [4.743, 7.138, 23.684], [6.421, 0.945, 17.93], [4.793, 4.73, 18.146], [2.989, 9.906, 21.937], [9.888, 2.436, 11.564], [4.376, 8.286, 19.307], [4.74, 5.77, 22.211], [6.589, 2.534, 16.591], [4.897, 5.384, 16.029], [1.352, 3.126, 12.983], [5.092, 4.615, 14.584], [2.657, 2.381, 16.517], [6.693, 3.554, 18.47], [1.867, 6.436, 14.564], [1.634, 9.712, 15.282], [8.237, 3.821, 16.581], [6.702, 9.107, 19.118], [3.24, 7.439, 13.125], [0.513, 8.313, 15.963], [4.674, 3.012, 16.918], [6.249, 2.066, 19.723], [6.533, 3.539, 14.648], [1.697, 0.907, 15.497], [4.601, 8.145, 14.289], [10.539, 6.364, 13.362], [3.419, 0.802, 17.877], [8.334, 4.667, 14.794], [2.442, 4.514, 13.87], [9.877, -0.235, 14.934], [8.442, 8.829, 16.615]]}, "run_times": ["melt and quench of 2 cells with the learned potential PET-MAD, 64 runs (166 atoms): 2,687 to 6,491 s each on 4 vCPUs (AMD EPYC, Intel Xeon).", "r²SCAN relaxation, 128 runs (166 atoms): 112 to 1,077 s each on 16 vCPUs (AMD EPYC, Intel Xeon).", "HSE06 single point, 4 runs (166 atoms): 555 to 1,062 s each on 16 vCPUs (AMD EPYC, Intel Xeon)."]}